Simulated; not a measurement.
{"formula": "YAtBr2", "space_group": "C2/m", "property": "refractive index and optical absorption", "method": {"name": "r²SCAN with spin–orbit coupling, by independent particles, with the shift that would give HSE06's gap without the coupling, and without excitons, local fields or phonons", "program": "dft", "known_error": "In our tests it missed 15 measured gaps of compounds of Tl, Pb or Bi by 0.4 eV on average, mostly too low, and eight refractive indices were 4% too high."}, "notes": ["Each transition is smeared by 0.1 eV, which limits how well an onset is placed.", "Local fields would lower the index and the absorption most for light polarised perpendicular to its layers. In our tests on four layered semiconductors, that index less the one within the layers was 0.2 to 0.6 too high, so a large birefringence may be half the real one, and a small one many times too small or of the wrong sign.", "The onsets rest on HSE06's gap, which is too narrow in such halides, and leave out excitons, which lower a real edge and so take back part of that error. In our tests on five, that gap lay from 1.5 eV under the measured edge of absorption to 0.3 above it.", "The remaining notes are on the crystal's structure and ground state.", "Nearly all the compounds of At from which the hull is built are copies of like elements' compounds, so a missing competing phase is likelier than usual.", "Spin–orbit coupling, left out unless a result names it, is strong in At. In our r²SCAN tests it raised four astatides' formation energies by 0.2 eV per At atom, lowered KAtF₄'s by as much, and narrowed the astatides' gaps by up to 0.9 eV.", "The gap of a halide in r²SCAN+rVV10 is typically 25 to 35% too narrow, by our tests.", "With spin–orbit coupling a gap in r²SCAN+rVV10 is usually too narrow, so it needn't be nearer the real one than the gap without."], "values": {"refractive_index_at_long_wavelengths": 2.01, "electronic_permittivity": 4.04, "refractive_index_at_589_nm": 2.1, "refractive_index_at_589_nm_by_polarisation": {"at 38° from c": 2.0, "at 51° from a": 2.13, "along b": 2.16}, "birefringence_at_long_wavelengths": 0.123, "birefringence_at_589_nm": 0.163, "abbe_number": 14, "onset_of_direct_absorption_at_1_per_μm_eV": 3.46, "onset_above_band_gap_eV": 0.32, "onset_of_direct_absorption_at_10_per_μm_eV": 3.69, "direct_absorption_at_589_nm_per_μm": 0, "efficiency_of_an_ideal_solar_cell_0.5_μm_thick_by_direct_absorption_percent": 1.2}, "structure": {"cell": {"a": 7.04, "b": 13.097, "c": 6.859, "beta": 103.57}, "sites": [["Y", "4g", 0, 0.1683, 0], ["At", "4i", 0.2311, 0, 0.2778], ["Br", "8j", 0.2702, 0.1828, 0.7612]], "relaxed_in": "r²SCAN+rVV10", "starting_structure": "a guess, made by putting other elements into another crystal's structure, with its cell estimated from like compounds, by learned potentials and a fit to DFT's volumes"}, "ground_state": {"method": "r²SCAN+rVV10", "program": "dft", "energy_above_hull_meV_per_atom": 5, "magnetic_order": "none"}, "notes_on_the_results": {"notes": ["Every transition is moved up by 0.58 eV, which without the coupling would make the least direct gap 4.02 eV, as in HSE06. The coupling narrows r²SCAN's least direct gap by 0.56 eV, to 2.88 eV, which the shift makes 3.46 eV. It narrows r²SCAN's band gap by 0.66 eV, and the same change turns the 3.80 eV in HSE06 into 3.15 eV.", "Some polarisation reaches 1 per μm at 3.46 eV, and at 3.60 eV all of them do, a spread of 0.13 eV. The first polarisation lies at 50° from c and the last at 33° from a, 87° apart.", "Up to 10 eV, the mean ε₂, smoothed by 0.1 eV, has peaks of 3.2 at 4.1 eV, 5.6 at 6.2 eV and 4.8 at 7.9 eV.", "Sunlight (AM1.5G) offers 1.2 mA/cm² above the band gap of 3.15 eV, of which a film 500 nm thick on a mirror, with no reflection at its front, absorbs 0.5 by direct transitions. With only the radiative loss of a perfect absorber with that gap, a film's efficiency would be 1.2%. With so indirect a gap a real film also absorbs with a phonon's help, as silicon does, and could be far more efficient.", "Without the coupling, by the same functional and shift, absorption would reach 1 per μm at 4.06 eV, which is 0.26 eV above its band gap of 3.80 eV; the spread between polarisations would be 0.12 eV; the index at 589 nm would be 2.06; the Abbe number would be 18.3; a film's efficiency would be 0.0%."]}, "run_times": {"this_property": ["r²SCAN single point, 2 runs (8 atoms): 15 s (36 k-points) and 29 s (135 k-points) on 4 vCPUs (Intel Xeon).", "r²SCAN single point with band energies, 2 runs (8 atoms, 36 k-points): 21 s (bands at 21 k-points) and 29 s (bands at 79 k-points) on 4 vCPUs (Intel Xeon).", "HSE06 single point with band energies (8 atoms, 3×3×3 k-mesh, bands at 8 k-points): 22 s on 16 vCPUs (Intel Xeon).", "r²SCAN+SOC single point with band energies (8 atoms, 36 k-points, with a search for the band edges over many further k-points): 3.0 min on 16 vCPUs (Intel Xeon).", "r²SCAN+SOC single point with independent-particle optics (8 atoms, 36 k-points, 972-point k-mesh for the optics, 124 empty bands): 45 min on 16 vCPUs (Intel Xeon).", "r²SCAN single point with independent-particle optics (8 atoms, 36 k-points, 972-point k-mesh for the optics, 62 empty bands): 50 s on 16 vCPUs (AMD EPYC).", "r²SCAN single point with independent-particle optics (8 atoms, 60 k-points, 62 empty bands, k·p interpolation between the k-points): 7.3 min on 4 vCPUs (Intel Xeon).", "Together these used 14 vCPU-hours."]}}